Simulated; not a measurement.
{"formula": "YWN3", "space_group": "C2/c", "property": "point defect", "of": {"defect": "Cr on W's site"}, "method": {"name": "DD-RSH-CAM supercell at one k-point, with the atoms held where r²SCAN left them after a search in PBEsol, and corrected for its size", "program": "Our DFT code for the hybrid's energies, with VASP 6.6.1 for the search and the defect's orbitals, our DFT code for the band gap and the permittivities, and pydefect 0.10.1 for the correction", "known_error": "Only four levels of V to Ni in semiconductors were checked, which were 0.5 eV from measured ones on average and up to 1.2. Those checks against measurement, and any on this hybrid's levels in the notes, took its energies from VASP, and weren't repeated with our DFT code's, which are used here."}, "notes": ["Charges from +4 to −2 were calculated, in a supercell of 60 atoms whose images lie 9.5 Å apart. There, at one mean-value k-point, away from Γ, VASP relaxed 33 defect structures with PBEsol, and then, with r²SCAN, the best at each charge that the defect held. A relaxation stops, often at its first step in the second functional, once it is predicted to gain under 4 meV more in the first or 8 meV in the second, and that gain is counted. One that runs out of steps may have up to 50 meV left. The size correction (after Kumagai and Oba) uses a static permittivity of 13.3 to 17.0 by axis.", "Where Cr has a partly filled d or f shell, its levels are less sure, since its structures and spins come from semilocal functionals, and a hybrid too can misplace such a shell.", "An electron that might trap itself beside it wasn't sought. Only the nearest neighbours are listed, so longer bonds may be left out.", "The remaining notes are on the crystal's structure and ground state.", "The gap in r²SCAN is typically 20 to 30% too narrow, by our tests."], "caution": "Some of these results are doubtful; see the notes after them.", "structure": {"cell": {"a": 10.997, "b": 9.484, "c": 6.237, "beta": 111.24}, "sites": [["Y", "4e", 0, 0.0893, 0.25], ["Y", "4e", 0, 0.7059, 0.25], ["W", "8f", 0.2091, 0.4093, 0.2321], ["N", "8f", 0.1112, 0.1097, 0.6535], ["N", "8f", 0.133, 0.2417, 0.154], ["N", "8f", 0.143, 0.5011, 0.4436]], "relaxed_in": "r²SCAN", "starting_structure": "a calculated one from the Materials Project"}, "values": {"host_band_gap_eV": 3.75, "stable_charges": null, "transition_levels": [{"charges": "+3/+1", "above_valence_band_eV": null, "below_conduction_band_eV": null}, {"charges": "+1/-1", "above_valence_band_eV": null, "below_conduction_band_eV": null}, {"charges": "-1/-2", "above_valence_band_eV": 2.15, "below_conduction_band_eV": 1.6}]}, "ground_state": {"method": "r²SCAN", "program": "our DFT code", "energy_above_hull_meV_per_atom": 14, "magnetic_order": "none"}, "notes_on_the_results": {"notes": ["VASP then ran DD-RSH-CAM on seven of the defect's structures and on the perfect cell, with the atoms held. Those are the states that were stable in r²SCAN or might become so, with any other spin that lay lowest in PBEsol but that neither of the two could hold, and the hybrid hasn't tested any other charge. The valence-band top is the perfect cell's highest level, moved by r²SCAN's step from its k-point to the true top, and the gap of 3.7 eV is DD-RSH-CAM's by our DFT code. These values leave out spin–orbit coupling, which narrows the ground state's gap by 0.02 eV. DD-RSH-CAM's share of exact exchange falls from 100% at short range to 16% at long range, which is the inverse of the crystal's electronic permittivity, and is half way between at 0.4 Å. Where a band edge is made of d levels whose shell isn't full, DD-RSH-CAM's gap can be far too wide: by 1 to 3 eV in the monoxides from MnO to NiO (Liu et al., 2020, J. Phys.: Condens. Matter 32, 015502). In our tests it is 0.7 eV too wide in TiO₂, whose shell is empty, and in LiCoO₂, whose cobalt has no moment, it is 6.5 eV where HSE06 gives 4.2. Our DFT code then ran each of VASP's DD-RSH-CAM supercells again, with its own PAW files, starting from VASP's spins, and sought no other spin. The hybrid's energies and forces, the potentials for its size corrections and the perfect cell's levels are all our DFT code's. VASP's runs give only the shapes and heights of the defect's orbitals, which decide whether a state counts, and the atoms' shares of the spin.", "The study in r²SCAN has these doubts. The closed shell at a charge of +2 came out unstable beside a stable open one, from whose structure it wasn't started. So a lower form or spin of it may have been missed, and its energy and levels aren't settled. The hybrid ran only on its structures, so a level beside a charge of +2 isn't settled here either.", "At a charge of 0 it was run only without spin, between two states that have spin. So a lower state there may have been missed, and the level that skips it isn't settled.", "As the Fermi level rises through the gap, the defect's charge seems to go from +3 to +1, then −1, then −2. (+3/+1) isn't settled, and came out 0.90 eV above the valence-band top and 2.84 eV below the conduction-band bottom. It takes more than one electron at once (negative U), and there the charge +2 lies 1.16 eV higher. (+1/−1) isn't settled, and came out 1.75 eV above the valence-band top and 1.99 eV below the conduction-band bottom. It takes more than one electron at once (negative U), and there the charge 0 lies 0.20 eV higher. (−1/−2) lies 2.15 eV above the valence-band top and 1.60 eV below the conduction-band bottom.", "Counting from the valence-band top, the study from r²SCAN's energies, in HSE06's gap of 3.4 eV, has (+3/0) at 0.68 eV; (0/−1) at 2.30 eV; (−1/−2) at 2.78 eV. That puts (+3/0) 2.70 eV, (0/−1) 1.07 eV and (−1/−2) 0.59 eV below HSE06's conduction-band bottom. Not all of that study's levels are settled. That study's figures are by VASP.", "At a charge of −1, with one unpaired electron and 69% of the atoms' spin on one Cr, it has 4 N at 1.66 to 1.89 Å, where W had 4 N at 1.78 to 1.93 Å. At a charge of +1, with one unpaired electron and 62% of the atoms' spin on one Cr, it has 4 N at 1.77 to 1.83 Å, where W had 4 N at 1.78 to 1.93 Å, and lies 0.4 Å off the site, and one N atom has moved 1.8 Å off its site, and two N have formed a bond of 1.38 Å. At a charge of −2, with two unpaired electrons and 83% of the atoms' spin on one Cr, it has 4 N at 1.73 to 1.90 Å, where W had 4 N at 1.78 to 1.93 Å. At a charge of +3, with one unpaired electron and 68% of the atoms' spin on one Cr, it has 5 N at 1.71 to 2.03 Å, where W had 4 N at 1.78 to 1.93 Å, and lies 0.9 Å off the site, and one N atom has moved 1.8 Å off its site, and two N have formed a bond of 1.28 Å.", "At a charge of +3, DD-RSH-CAM leaves a force of 5.8 eV/Å, net of any in the perfect cell, on an atom, so that state might gain up to some tenths of an eV by relaxing.", "The remaining notes are on the crystal's structure and ground state.", "The crystal lies 14 meV per atom above another structure of this formula, one from our own calculations in space group Pnma."]}, "run_times": {"this_property": ["Our DFT code, r²SCAN DFPT permittivity and Born charges with their ground state (20 atoms, 48 k-points, further k-points of its own for the field's response): 53 s on 4 vCPUs (Intel Xeon 6975P-C).", "Our DFT code, RPA@r²SCAN dielectric matrix at one q-point with its ground state (20 atoms, 2 k-points, 1,265 empty bands, 150 eV screening cutoff): 34 s on 16 vCPUs (AMD EPYC).", "Our DFT code, DD-RSH-CAM single point (20 atoms, 36 k-points): 1.9 min on 16 vCPUs (AMD EPYC).", "Our DFT code, DD-RSH-CAM's screened stand-in single point with band energies (20 atoms, 36 k-points, bands at 7 k-points): 2.9 min on 16 vCPUs (AMD EPYC).", "Our DFT code, r²SCAN single point (20 atoms, 36 k-points): 11 s on 4 vCPUs (Intel Xeon 6975P-C).", "Our DFT code, HSE06 single point with band energies (20 atoms, 36 k-points, bands at 7 k-points): 3.3 min on 16 vCPUs (AMD EPYC).", "Our DFT code, r²SCAN single point with band energies (20 atoms, 75 k-points, bands at 4 k-points): 19 s on 4 vCPUs (Intel Xeon Platinum 8488C).", "Our DFT code, r²SCAN DFPT Γ-point phonons, permittivity and Born charges with their ground state (20 atoms, 48 k-points, further k-points of its own for the field's response): 5 s on one H100 GPU.", "pydefect, finite-size charge corrections, 51 runs: 2 to 4 s each on 4 vCPUs, summing to 2.1 min.", "Our DFT code, DD-RSH-CAM single point of a supercell, 8 runs (60 atoms, 1 k-point): from 4.8 min to 15 min (spin-polarised) on 4 vCPUs (Intel Xeon), summing to 74 min.", "Its runs, timed or not, include those on the perfect crystal, and the semilocal search for the defect's structures."]}}